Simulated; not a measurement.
{"formula": "ScRh2Ga", "space_group": "Fm-3m", "property": "orbital make-up of the electronic states", "method": {"name": "r²SCAN, with Löwdin's projections of the states", "program": "our DFT code", "known_error": "In our tests on 61 crystals, our DFT code and VASP agreed within 0.05 eV on a centre and 1 point on a share nine times in ten, but another choice of orbitals often changes a share by 10 to 60% of itself, and typically moves a centre by 0.1 eV, or by 0.3 for an early metal's d and 0.7 for a metal's p."}, "notes": ["Our DFT code projects the states on free atoms' orbitals, made orthogonal by Löwdin's method, and our own script averages over energy, so counts and shares are approximate.", "A shell's centre is the mean energy of the middle 80% of its filled states, over all its element's atoms, and its marks are the means around their 10% and 90% points. Its count includes its share of the bonds, so a formally empty shell has one too.", "Energies are from the Fermi level, and states are counted down to −12 eV, or −17 for Sc 3d, Ga 4s and Ga 4p. A shell may have gaps between its marks, so its centre is a mean and needn't be a level. Weight in a distant band can pull a mark far out, and the centre too.", "Densities of states are of both spins, and are converged to about 5%, except beside narrow peaks and in dips. Those at the Fermi level are averaged over about 0.1 eV, so beside a steep edge they take in its tail.", "The rest of the states lies in shells that aren't named, such as most elements' outer s, or in no orbital, as between the atoms. Most metals' empty p shells aren't projected on, so their neighbours' counts and shares take in part of that weight.", "The d shell of Sc is wide enough to take in part of the neighbours' states, so its weight in the filled states and at the Fermi level can be too high."], "values": {"filled_shells": {"Sc 3d": {"electrons_per_atom": 1.8, "centre_eV": -3.03, "lower_mark_eV": -5.9, "upper_mark_eV": -0.9}, "Rh 4d": {"electrons_per_atom": 8.4, "centre_eV": -3.0, "lower_mark_eV": -4.7, "upper_mark_eV": -1.7}, "Ga 4s": {"electrons_per_atom": 1.2, "centre_eV": -7.42, "lower_mark_eV": -8.7, "upper_mark_eV": -2.0}, "Ga 4p": {"electrons_per_atom": 2.3, "centre_eV": -3.77, "lower_mark_eV": -5.4, "upper_mark_eV": -1.1}}, "states_at_the_fermi_level_per_eV_per_atom": 0.13, "mean_states_per_eV_per_atom_in_ranges_from_the_fermi_level": {"−1.5 to 0 eV": 0.34, "−0.3 to 0 eV": 0.092, "0 to 0.3 eV": 0.19, "0 to 1.5 eV": 0.51}, "shares_at_the_fermi_level_percent": {"Rh 4d": 38, "Sc 3d": 28, "Ga 4p": 26, "Ga 4s": 1, "the rest": 7}, "states_at_the_fermi_level_per_eV_per_atom_of_its_element": {"Sc 3d": 0.14, "Rh 4d": 0.096, "Ga 4s": 0.003, "Ga 4p": 0.13}}, "structure": {"cell": {"a": 6.184}, "sites": [["Sc", "4a", 0, 0, 0], ["Rh", "8c", 0.25, 0.25, 0.25], ["Ga", "4b", 0.5, 0.5, 0.5]], "relaxed_in": "r²SCAN", "starting_structure": "a calculated one from the Open Quantum Materials Database"}, "ground_state": {"method": "r²SCAN", "program": "our DFT code", "energy_above_hull_meV_per_atom": 0, "magnetic_order": "none"}, "notes_on_the_results": {"notes": ["Within 1.5 eV of the Fermi level the density of states, per eV and atom and averaged over about 0.1 eV, is highest (0.94) at +0.55 eV. It stays above half of that from +0.33 to +1.13 eV. Within 1.5 eV of the Fermi level it is lowest (0.083) at −0.25 eV."]}, "run_times": {"this_property": ["Our DFT code, r²SCAN single point with density of states (4 atoms, 10×10×10 k-mesh, 18×18×18 k-mesh for the density of states): 11 s on 4 vCPUs (AMD EPYC)."]}}